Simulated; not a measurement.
{"formula": "NaY(BH4)4", "space_group": "Cmcm", "property": "infrared spectrum", "method": {"name": "r²SCAN, from the harmonic vibrations at Γ and the Born charges", "program": "dft", "known_error": "In our tests of r²SCAN on 200 measured infrared and Raman lines of 41 crystals, half of the frequencies were within 1.6% and nine in ten within 7%, soft ones worst, but no intensity was compared with a measurement."}, "notes": ["By symmetry, the optical modes are 19Ag + 16B1g + 12B2g + 16B3g, seen in Raman spectra alone; 17B1u + 20B2u + 16B3u, seen in infrared spectra alone; and 13Au, seen in neither.", "Only a few kinds of bond are examined in naming a mode's motion, so it may also stretch others.", "The lines are at their harmonic, transverse frequencies, and a negative one is imaginary. Stability away from Γ wasn't calculated. Intensities are areas, averaged over directions and for a mole of the formula as it's written. A relative one has the largest as 100, and is null where symmetry forbids the line. Brackets give the direction of the field that is absorbed. Only the main shares of the kinetic energy are given.", "Harmonic stretches of bonds to H lie several per cent above the real ones.", "The remaining notes are on the crystal's structure and ground state.", "The gap in r²SCAN is typically 20 to 30% too narrow, by our tests."], "caution": "Some of these results are doubtful; see the notes after them.", "values": {"infrared_active_lines": 53, "strongest_line_cm-1": null, "as_calculated_for_the_unstable_structure": {"strongest_line_cm-1": 2530, "its_intensity_km_per_mol": 498, "total_intensity_km_per_mol": 5251, "highest_polar_longitudinal_frequency_cm-1": 2589, "lines": [{"frequency_cm-1": -140, "symmetry": "B2g", "relative_intensity": null, "raman_active": true, "kinetic_energy": "H 92%", "motion": "turns BH₄ groups"}, {"frequency_cm-1": -93, "symmetry": "Au", "relative_intensity": null, "raman_active": false, "kinetic_energy": "H 85%", "motion": "turns BH₄ groups"}, {"frequency_cm-1": -11, "symmetry": "Au", "relative_intensity": null, "raman_active": false, "kinetic_energy": "Na 87%"}, {"frequency_cm-1": 38, "symmetry": "B1g", "relative_intensity": null, "raman_active": true, "kinetic_energy": "B 51%, Y 25%, H 24%", "motion": "shifts BH₄ groups"}, {"frequency_cm-1": 45, "symmetry": "B3u (∥ a)", "relative_intensity": 19, "raman_active": false, "kinetic_energy": "Na 82%"}, {"frequency_cm-1": 45, "symmetry": "B1u (∥ c)", "relative_intensity": 1, "raman_active": false, "kinetic_energy": "Na 49%, H 24%, B 24%"}, {"frequency_cm-1": 59, "symmetry": "B1u (∥ c)", "relative_intensity": 8, "raman_active": false, "kinetic_energy": "Na 80%"}, {"frequency_cm-1": 59, "symmetry": "Ag", "relative_intensity": null, "raman_active": true, "kinetic_energy": "Y 69%, B 22%"}, {"frequency_cm-1": 59, "symmetry": "B1g", "relative_intensity": null, "raman_active": true, "kinetic_energy": "Y 46%, B 39%, H 15%"}, {"frequency_cm-1": 65, "symmetry": "B3g", "relative_intensity": null, "raman_active": true, "kinetic_energy": "Y 71%, B 19%"}, {"frequency_cm-1": 71, "symmetry": "B2g", "relative_intensity": null, "raman_active": true, "kinetic_energy": "B 65%, H 35%", "motion": "shifts BH₄ groups"}, {"frequency_cm-1": 102, "symmetry": "B1u (∥ c)", "relative_intensity": 2, "raman_active": false, "kinetic_energy": "H 70%, Na 20%", "motion": "turns BH₄ groups"}, {"frequency_cm-1": 102, "symmetry": "B2u (∥ b)", "relative_intensity": 3, "raman_active": false, "kinetic_energy": "Na 78%"}, {"frequency_cm-1": 102, "symmetry": "B3u (∥ a)", "relative_intensity": 3, "raman_active": false, "kinetic_energy": "B 68%, H 29%", "motion": "shifts BH₄ groups"}, {"frequency_cm-1": 111, "symmetry": "Au", "relative_intensity": null, "raman_active": false, "kinetic_energy": "B 50%, H 49%", "motion": "shifts BH₄ groups"}, {"frequency_cm-1": 117, "symmetry": "B2u (∥ b)", "relative_intensity": 1, "raman_active": false, "kinetic_energy": "Na 81%"}, {"frequency_cm-1": 139, "symmetry": "B3u (∥ a)", "relative_intensity": 1, "raman_active": false, "kinetic_energy": "H 48%, B 35%"}, {"frequency_cm-1": 146, "symmetry": "B3g", "relative_intensity": null, "raman_active": true, "kinetic_energy": "H 95%", "motion": "turns BH₄ groups"}, {"frequency_cm-1": 151, "symmetry": "B2g", "relative_intensity": null, "raman_active": true, "kinetic_energy": "H 65%, B 35%"}, {"frequency_cm-1": 159, "symmetry": "B1g", "relative_intensity": null, "raman_active": true, "kinetic_energy": "H 49%, B 48%", "motion": "shifts BH₄ groups"}, {"frequency_cm-1": 161, "symmetry": "Au", "relative_intensity": null, "raman_active": false, "kinetic_energy": "B 61%, H 39%", "motion": "shifts BH₄ groups"}, {"frequency_cm-1": 168, "symmetry": "Au", "relative_intensity": null, "raman_active": false, "kinetic_energy": "H 73%, B 27%", "motion": "turns BH₄ groups"}, {"frequency_cm-1": 170, "symmetry": "B1u (∥ c)", "relative_intensity": 15, "raman_active": false, "kinetic_energy": "B 51%, H 35%", "motion": "shifts BH₄ groups"}, {"frequency_cm-1": 175, "symmetry": "B3g", "relative_intensity": null, "raman_active": true, "kinetic_energy": "B 74%, H 26%", "motion": "shifts BH₄ groups"}, {"frequency_cm-1": 180, "symmetry": "B3u (∥ a)", "relative_intensity": 5, "raman_active": false, "kinetic_energy": "H 73%, B 19%", "motion": "turns BH₄ groups"}, {"frequency_cm-1": 182, "symmetry": "Ag", "relative_intensity": null, "raman_active": true, "kinetic_energy": "B 66%, H 24%", "motion": "shifts BH₄ groups"}, {"frequency_cm-1": 185, "symmetry": "B2u (∥ b)", "relative_intensity": 10, "raman_active": false, "kinetic_energy": "B 62%, H 23%", "motion": "shifts BH₄ groups"}, {"frequency_cm-1": 190, "symmetry": "B3g", "relative_intensity": null, "raman_active": true, "kinetic_energy": "B 66%, H 27%", "motion": "shifts BH₄ groups"}, {"frequency_cm-1": 194, "symmetry": "B1g", "relative_intensity": null, "raman_active": true, "kinetic_energy": "H 78%, B 16%", "motion": "turns BH₄ groups"}, {"frequency_cm-1": 201, "symmetry": "B2g", "relative_intensity": null, "raman_active": true, "kinetic_energy": "H 64%, B 36%"}, {"frequency_cm-1": 213, "symmetry": "Ag", "relative_intensity": null, "raman_active": true, "kinetic_energy": "B 75%, H 24%", "motion": "shifts BH₄ groups"}, {"frequency_cm-1": 219, "symmetry": "B1u (∥ c)", "relative_intensity": 3, "raman_active": false, "kinetic_energy": "B 48%, Na 31%, H 16%", "motion": "shifts BH₄ groups"}, {"frequency_cm-1": 231, "symmetry": "B2u (∥ b)", "relative_intensity": 19, "raman_active": false, "kinetic_energy": "B 60%, Na 22%, H 18%", "motion": "shifts BH₄ groups"}, {"frequency_cm-1": 389, "symmetry": "B1g", "relative_intensity": null, "raman_active": true, "kinetic_energy": "B 51%, H 31%, Y 18%", "motion": "shifts BH₄ groups"}, {"frequency_cm-1": 398, "symmetry": "B3u (∥ a)", "relative_intensity": 61, "raman_active": false, "kinetic_energy": "B 47%, H 36%, Y 17%", "motion": "shifts BH₄ groups"}, {"frequency_cm-1": 408, "symmetry": "Ag", "relative_intensity": null, "raman_active": true, "kinetic_energy": "B 57%, H 24%, Y 19%", "motion": "shifts BH₄ groups"}, {"frequency_cm-1": 418, "symmetry": "B2u (∥ b)", "relative_intensity": 56, "raman_active": false, "kinetic_energy": "B 55%, H 27%, Y 17%", "motion": "shifts BH₄ groups"}, {"frequency_cm-1": 420, "symmetry": "B1u (∥ c)", "relative_intensity": 49, "raman_active": false, "kinetic_energy": "B 53%, H 29%, Y 18%", "motion": "shifts BH₄ groups"}, {"frequency_cm-1": 434, "symmetry": "Au", "relative_intensity": null, "raman_active": false, "kinetic_energy": "H 95%", "motion": "turns BH₄ groups"}, {"frequency_cm-1": 434, "symmetry": "B3g", "relative_intensity": null, "raman_active": true, "kinetic_energy": "B 55%, H 27%, Y 18%", "motion": "shifts BH₄ groups"}, {"frequency_cm-1": 449, "symmetry": "B2g", "relative_intensity": null, "raman_active": true, "kinetic_energy": "H 96%", "motion": "turns BH₄ groups"}, {"frequency_cm-1": 451, "symmetry": "B2u (∥ b)", "relative_intensity": 4, "raman_active": false, "kinetic_energy": "B 75%, H 24%", "motion": "shifts BH₄ groups"}, {"frequency_cm-1": 452, "symmetry": "B3u (∥ a)", "relative_intensity": 5, "raman_active": false, "kinetic_energy": "H 81%, B 17%", "motion": "turns BH₄ groups"}, {"frequency_cm-1": 456, "symmetry": "Ag", "relative_intensity": null, "raman_active": true, "kinetic_energy": "B 73%, H 26%", "motion": "shifts BH₄ groups"}, {"frequency_cm-1": 473, "symmetry": "B1u (∥ c)", "relative_intensity": 3, "raman_active": false, "kinetic_energy": "H 90%", "motion": "turns BH₄ groups"}, {"frequency_cm-1": 476, "symmetry": "B1g", "relative_intensity": null, "raman_active": true, "kinetic_energy": "H 91%", "motion": "turns BH₄ groups"}, {"frequency_cm-1": 485, "symmetry": "B3g", "relative_intensity": null, "raman_active": true, "kinetic_energy": "H 91%", "motion": "turns BH₄ groups"}, {"frequency_cm-1": 486, "symmetry": "B1g", "relative_intensity": null, "raman_active": true, "kinetic_energy": "H 85%", "motion": "turns BH₄ groups"}, {"frequency_cm-1": 492, "symmetry": "B2g", "relative_intensity": null, "raman_active": true, "kinetic_energy": "H 96%", "motion": "turns BH₄ groups"}, {"frequency_cm-1": 499, "symmetry": "B3u (∥ a)", "relative_intensity": 5, "raman_active": false, "kinetic_energy": "H 91%", "motion": "turns BH₄ groups"}, {"frequency_cm-1": 508, "symmetry": "Au", "relative_intensity": null, "raman_active": false, "kinetic_energy": "H 95%", "motion": "turns BH₄ groups"}, {"frequency_cm-1": 527, "symmetry": "Ag", "relative_intensity": null, "raman_active": true, "kinetic_energy": "H 92%", "motion": "turns BH₄ groups"}, {"frequency_cm-1": 528, "symmetry": "B2u (∥ b)", "relative_intensity": 0, "raman_active": false, "kinetic_energy": "H 90%", "motion": "turns BH₄ groups"}, {"frequency_cm-1": 554, "symmetry": "B3g", "relative_intensity": null, "raman_active": true, "kinetic_energy": "H 98%", "motion": "turns BH₄ groups"}, {"frequency_cm-1": 559, "symmetry": "B1u (∥ c)", "relative_intensity": 2, "raman_active": false, "kinetic_energy": "H 97%", "motion": "turns BH₄ groups"}, {"frequency_cm-1": 583, "symmetry": "Ag", "relative_intensity": null, "raman_active": true, "kinetic_energy": "H 97%", "motion": "turns BH₄ groups"}, {"frequency_cm-1": 588, "symmetry": "B2u (∥ b)", "relative_intensity": 0, "raman_active": false, "kinetic_energy": "H 96%", "motion": "turns BH₄ groups"}, {"frequency_cm-1": 1089, "symmetry": "B1g", "relative_intensity": null, "raman_active": true, "kinetic_energy": "H 86%", "motion": "bends BH₄ groups"}, {"frequency_cm-1": 1090, "symmetry": "B3u (∥ a)", "relative_intensity": 0, "raman_active": false, "kinetic_energy": "H 86%", "motion": "bends BH₄ groups"}, {"frequency_cm-1": 1091, "symmetry": "B2g", "relative_intensity": null, "raman_active": true, "kinetic_energy": "H 86%", "motion": "bends BH₄ groups"}, {"frequency_cm-1": 1091, "symmetry": "Au", "relative_intensity": null, "raman_active": false, "kinetic_energy": "H 85%", "motion": "bends BH₄ groups"}, {"frequency_cm-1": 1092, "symmetry": "B2u (∥ b)", "relative_intensity": 4, "raman_active": false, "kinetic_energy": "H 86%", "motion": "bends BH₄ groups"}, {"frequency_cm-1": 1096, "symmetry": "Ag", "relative_intensity": null, "raman_active": true, "kinetic_energy": "H 86%", "motion": "bends BH₄ groups"}, {"frequency_cm-1": 1103, "symmetry": "B1g", "relative_intensity": null, "raman_active": true, "kinetic_energy": "H 86%", "motion": "bends BH₄ groups"}, {"frequency_cm-1": 1106, "symmetry": "B3u (∥ a)", "relative_intensity": 6, "raman_active": false, "kinetic_energy": "H 86%", "motion": "bends BH₄ groups"}, {"frequency_cm-1": 1109, "symmetry": "B2g", "relative_intensity": null, "raman_active": true, "kinetic_energy": "H 85%, B 15%", "motion": "bends BH₄ groups"}, {"frequency_cm-1": 1110, "symmetry": "Au", "relative_intensity": null, "raman_active": false, "kinetic_energy": "H 85%", "motion": "bends BH₄ groups"}, {"frequency_cm-1": 1111, "symmetry": "B3g", "relative_intensity": null, "raman_active": true, "kinetic_energy": "H 86%", "motion": "bends BH₄ groups"}, {"frequency_cm-1": 1113, "symmetry": "B1u (∥ c)", "relative_intensity": 0, "raman_active": false, "kinetic_energy": "H 86%", "motion": "bends BH₄ groups"}, {"frequency_cm-1": 1119, "symmetry": "B1u (∥ c)", "relative_intensity": 5, "raman_active": false, "kinetic_energy": "H 86%", "motion": "bends BH₄ groups"}, {"frequency_cm-1": 1121, "symmetry": "Ag", "relative_intensity": null, "raman_active": true, "kinetic_energy": "H 86%", "motion": "bends BH₄ groups"}, {"frequency_cm-1": 1121, "symmetry": "B2u (∥ b)", "relative_intensity": 5, "raman_active": false, "kinetic_energy": "H 86%", "motion": "bends BH₄ groups"}, {"frequency_cm-1": 1125, "symmetry": "B3g", "relative_intensity": null, "raman_active": true, "kinetic_energy": "H 86%", "motion": "bends BH₄ groups"}, {"frequency_cm-1": 1194, "symmetry": "B1g", "relative_intensity": null, "raman_active": true, "kinetic_energy": "H 84%, B 16%", "motion": "bends BH₄ groups"}, {"frequency_cm-1": 1195, "symmetry": "B1u (∥ c)", "relative_intensity": 55, "raman_active": false, "kinetic_energy": "H 84%, B 16%", "motion": "bends BH₄ groups"}, {"frequency_cm-1": 1196, "symmetry": "B3u (∥ a)", "relative_intensity": 64, "raman_active": false, "kinetic_energy": "H 84%, B 16%", "motion": "bends BH₄ groups"}, {"frequency_cm-1": 1197, "symmetry": "B3g", "relative_intensity": null, "raman_active": true, "kinetic_energy": "H 84%, B 16%", "motion": "bends BH₄ groups"}, {"frequency_cm-1": 1198, "symmetry": "Ag", "relative_intensity": null, "raman_active": true, "kinetic_energy": "H 84%, B 16%", "motion": "bends BH₄ groups"}, {"frequency_cm-1": 1201, "symmetry": "B2u (∥ b)", "relative_intensity": 51, "raman_active": false, "kinetic_energy": "H 85%, B 15%", "motion": "bends BH₄ groups"}, {"frequency_cm-1": 1224, "symmetry": "B2u (∥ b)", "relative_intensity": 3, "raman_active": false, "kinetic_energy": "H 87%", "motion": "bends BH₄ groups"}, {"frequency_cm-1": 1227, "symmetry": "Ag", "relative_intensity": null, "raman_active": true, "kinetic_energy": "H 87%", "motion": "bends BH₄ groups"}, {"frequency_cm-1": 1268, "symmetry": "Au", "relative_intensity": null, "raman_active": false, "kinetic_energy": "H 100%", "motion": "bends BH₄ groups"}, {"frequency_cm-1": 1270, "symmetry": "B2g", "relative_intensity": null, "raman_active": true, "kinetic_energy": "H 100%", "motion": "bends BH₄ groups"}, {"frequency_cm-1": 1271, "symmetry": "B1g", "relative_intensity": null, "raman_active": true, "kinetic_energy": "H 99%", "motion": "bends BH₄ groups"}, {"frequency_cm-1": 1272, "symmetry": "B1u (∥ c)", "relative_intensity": 1, "raman_active": false, "kinetic_energy": "H 100%", "motion": "bends BH₄ groups"}, {"frequency_cm-1": 1272, "symmetry": "B3g", "relative_intensity": null, "raman_active": true, "kinetic_energy": "H 100%", "motion": "bends BH₄ groups"}, {"frequency_cm-1": 1275, "symmetry": "B3u (∥ a)", "relative_intensity": 4, "raman_active": false, "kinetic_energy": "H 99%", "motion": "bends BH₄ groups"}, {"frequency_cm-1": 1285, "symmetry": "B2g", "relative_intensity": null, "raman_active": true, "kinetic_energy": "H 100%", "motion": "bends BH₄ groups"}, {"frequency_cm-1": 1287, "symmetry": "Au", "relative_intensity": null, "raman_active": false, "kinetic_energy": "H 100%", "motion": "bends BH₄ groups"}, {"frequency_cm-1": 1287, "symmetry": "B1g", "relative_intensity": null, "raman_active": true, "kinetic_energy": "H 100%", "motion": "bends BH₄ groups"}, {"frequency_cm-1": 1288, "symmetry": "B3u (∥ a)", "relative_intensity": 0, "raman_active": false, "kinetic_energy": "H 100%", "motion": "bends BH₄ groups"}, {"frequency_cm-1": 1288, "symmetry": "B1u (∥ c)", "relative_intensity": 1, "raman_active": false, "kinetic_energy": "H 100%", "motion": "bends BH₄ groups"}, {"frequency_cm-1": 1288, "symmetry": "B3g", "relative_intensity": null, "raman_active": true, "kinetic_energy": "H 100%", "motion": "bends BH₄ groups"}, {"frequency_cm-1": 1290, "symmetry": "B2u (∥ b)", "relative_intensity": 2, "raman_active": false, "kinetic_energy": "H 100%", "motion": "bends BH₄ groups"}, {"frequency_cm-1": 1292, "symmetry": "Ag", "relative_intensity": null, "raman_active": true, "kinetic_energy": "H 100%", "motion": "bends BH₄ groups"}, {"frequency_cm-1": 1297, "symmetry": "Ag", "relative_intensity": null, "raman_active": true, "kinetic_energy": "H 99%", "motion": "bends BH₄ groups"}, {"frequency_cm-1": 1299, "symmetry": "B2u (∥ b)", "relative_intensity": 1, "raman_active": false, "kinetic_energy": "H 99%", "motion": "bends BH₄ groups"}, {"frequency_cm-1": 2304, "symmetry": "B3g", "relative_intensity": null, "raman_active": true, "kinetic_energy": "H 98%", "motion": "stretches B–H"}, {"frequency_cm-1": 2304, "symmetry": "B1u (∥ c)", "relative_intensity": 58, "raman_active": false, "kinetic_energy": "H 98%", "motion": "stretches B–H"}, {"frequency_cm-1": 2308, "symmetry": "Ag", "relative_intensity": null, "raman_active": true, "kinetic_energy": "H 98%", "motion": "stretches B–H"}, {"frequency_cm-1": 2312, "symmetry": "B2u (∥ b)", "relative_intensity": 10, "raman_active": false, "kinetic_energy": "H 98%", "motion": "stretches B–H"}, {"frequency_cm-1": 2316, "symmetry": "Au", "relative_intensity": null, "raman_active": false, "kinetic_energy": "H 91%", "motion": "stretches B–H antisymmetrically"}, {"frequency_cm-1": 2321, "symmetry": "B2g", "relative_intensity": null, "raman_active": true, "kinetic_energy": "H 91%", "motion": "stretches B–H antisymmetrically"}, {"frequency_cm-1": 2321, "symmetry": "B1g", "relative_intensity": null, "raman_active": true, "kinetic_energy": "H 98%", "motion": "stretches B–H"}, {"frequency_cm-1": 2325, "symmetry": "B3u (∥ a)", "relative_intensity": 78, "raman_active": false, "kinetic_energy": "H 92%", "motion": "stretches B–H antisymmetrically"}, {"frequency_cm-1": 2327, "symmetry": "B2u (∥ b)", "relative_intensity": 12, "raman_active": false, "kinetic_energy": "H 99%", "motion": "stretches B–H"}, {"frequency_cm-1": 2327, "symmetry": "B3u (∥ a)", "relative_intensity": 18, "raman_active": false, "kinetic_energy": "H 98%", "motion": "stretches B–H"}, {"frequency_cm-1": 2330, "symmetry": "B1g", "relative_intensity": null, "raman_active": true, "kinetic_energy": "H 91%", "motion": "stretches B–H antisymmetrically"}, {"frequency_cm-1": 2330, "symmetry": "Ag", "relative_intensity": null, "raman_active": true, "kinetic_energy": "H 99%", "motion": "stretches B–H"}, {"frequency_cm-1": 2341, "symmetry": "B3g", "relative_intensity": null, "raman_active": true, "kinetic_energy": "H 92%", "motion": "stretches B–H antisymmetrically"}, {"frequency_cm-1": 2342, "symmetry": "B2g", "relative_intensity": null, "raman_active": true, "kinetic_energy": "H 91%", "motion": "stretches B–H antisymmetrically"}, {"frequency_cm-1": 2342, "symmetry": "B1u (∥ c)", "relative_intensity": 17, "raman_active": false, "kinetic_energy": "H 92%", "motion": "stretches B–H antisymmetrically"}, {"frequency_cm-1": 2354, "symmetry": "Au", "relative_intensity": null, "raman_active": false, "kinetic_energy": "H 91%", "motion": "stretches B–H antisymmetrically"}, {"frequency_cm-1": 2354, "symmetry": "Ag", "relative_intensity": null, "raman_active": true, "kinetic_energy": "H 92%", "motion": "stretches B–H antisymmetrically"}, {"frequency_cm-1": 2355, "symmetry": "B1u (∥ c)", "relative_intensity": 55, "raman_active": false, "kinetic_energy": "H 91%", "motion": "stretches B–H antisymmetrically"}, {"frequency_cm-1": 2357, "symmetry": "B2u (∥ b)", "relative_intensity": 23, "raman_active": false, "kinetic_energy": "H 92%", "motion": "stretches B–H antisymmetrically"}, {"frequency_cm-1": 2358, "symmetry": "B1g", "relative_intensity": null, "raman_active": true, "kinetic_energy": "H 91%", "motion": "stretches B–H antisymmetrically"}, {"frequency_cm-1": 2359, "symmetry": "B3u (∥ a)", "relative_intensity": 21, "raman_active": false, "kinetic_energy": "H 91%", "motion": "stretches B–H antisymmetrically"}, {"frequency_cm-1": 2365, "symmetry": "B2u (∥ b)", "relative_intensity": 74, "raman_active": false, "kinetic_energy": "H 91%", "motion": "stretches B–H antisymmetrically"}, {"frequency_cm-1": 2371, "symmetry": "B3g", "relative_intensity": null, "raman_active": true, "kinetic_energy": "H 91%", "motion": "stretches B–H antisymmetrically"}, {"frequency_cm-1": 2372, "symmetry": "Ag", "relative_intensity": null, "raman_active": true, "kinetic_energy": "H 91%", "motion": "stretches B–H antisymmetrically"}, {"frequency_cm-1": 2529, "symmetry": "B1g", "relative_intensity": null, "raman_active": true, "kinetic_energy": "H 91%", "motion": "stretches B–H antisymmetrically"}, {"frequency_cm-1": 2530, "symmetry": "B3u (∥ a)", "relative_intensity": 100, "raman_active": false, "kinetic_energy": "H 91%", "motion": "stretches B–H antisymmetrically"}, {"frequency_cm-1": 2555, "symmetry": "B2u (∥ b)", "relative_intensity": 26, "raman_active": false, "kinetic_energy": "H 91%", "motion": "stretches B–H antisymmetrically"}, {"frequency_cm-1": 2557, "symmetry": "Ag", "relative_intensity": null, "raman_active": true, "kinetic_energy": "H 91%", "motion": "stretches B–H antisymmetrically"}, {"frequency_cm-1": 2582, "symmetry": "B1u (∥ c)", "relative_intensity": 47, "raman_active": false, "kinetic_energy": "H 91%", "motion": "stretches B–H antisymmetrically"}, {"frequency_cm-1": 2583, "symmetry": "B3g", "relative_intensity": null, "raman_active": true, "kinetic_energy": "H 91%", "motion": "stretches B–H antisymmetrically"}, {"frequency_cm-1": 2584, "symmetry": "Ag", "relative_intensity": null, "raman_active": true, "kinetic_energy": "H 91%", "motion": "stretches B–H antisymmetrically"}, {"frequency_cm-1": 2586, "symmetry": "B2u (∥ b)", "relative_intensity": 33, "raman_active": false, "kinetic_energy": "H 91%", "motion": "stretches B–H antisymmetrically"}]}}, "structure": {"cell": {"a": 8.393, "b": 12.166, "c": 9.037}, "sites": [["Na", "4a", 0, 0, 0], ["Y", "4c", 0, 0.3496, 0.25], ["B", "8f", 0, 0.2316, 0.0286], ["B", "8g", 0.2424, 0.466, 0.25], ["H", "8f", 0, 0.1766, 0.5813], ["H", "8f", 0, 0.3296, 0.5046], ["H", "8g", 0.1374, 0.0197, 0.25], ["H", "8g", 0.2284, 0.867, 0.25], ["H", "16h", 0.1184, 0.2151, 0.1066], ["H", "16h", 0.1601, 0.4858, 0.1405]], "relaxed_in": "r²SCAN", "starting_structure": "a calculated one from the Materials Project"}, "ground_state": {"method": "r²SCAN", "program": "dft", "energy_above_hull_meV_per_atom": 15, "magnetic_order": "none"}, "notes_on_the_results": {"notes": ["No line or strength counts as a value, since the structure is unstable.", "The Born charges, as means over directions and each element's atoms, are 1.20 for Na, 2.71 for Y, 0.07 for B and −0.26 for H. A line's dipole needn't follow from the mean Born charges, since their principal values run from −0.55 to −0.05 for H.", "An imaginary frequency means that in r²SCAN the crystal would distort along that vibration. Moving the atoms along the vibration at 140i cm⁻¹ would lower the space group to C2/c.", "The polar mode at 45 cm⁻¹ is so soft that a small error in the forces would move it far."]}, "run_times": {"this_property": ["r²SCAN DFPT Γ-point phonons, permittivity and Born charges with their ground state (44 atoms, 3×3×3 k-mesh, further k-points of its own for the field's response): 36 s on 16 vCPUs (AMD EPYC)."]}}